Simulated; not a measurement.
{"formula": "SnSe2", "space_group": "Fd-3m", "property": "refractive index and optical absorption", "method": {"name": "r²SCAN+rVV10 by independent particles, moved to HSE06's gap, without excitons, local fields, phonons or spin–orbit coupling", "program": "dft", "known_error": "In our tests on 54 crystals with direct gaps over 1.2 eV, it missed the refractive index measured below the gap by 3% on average, while Abbe numbers were about a quarter too high, and absorption near the edge was often only half the measured."}, "caution": "Some of these results are doubtful; see the notes after them.", "structure": {"origin_choice": 2, "cell": {"a": 10.843}, "sites": [["Sn", "16c", 0, 0, 0], ["Se", "32e", 0.2501, 0.2501, 0.2501]], "relaxed_in": "r²SCAN+rVV10", "starting_structure": "a guess, made by putting other elements into another crystal's structure, and relaxing or resizing it with learned potentials"}, "values": {"refractive_index_at_long_wavelengths": 2.94, "electronic_permittivity": 8.66, "refractive_index_at_589_nm": 3.36, "abbe_number": null, "onset_of_direct_absorption_at_1_per_μm_eV": 1.69, "onset_above_band_gap_eV": 0.76, "onset_of_direct_absorption_at_10_per_μm_eV": 2.68, "direct_absorption_at_589_nm_per_μm": 2.5, "efficiency_of_an_ideal_solar_cell_0.5_μm_thick_by_direct_absorption_percent": 14.9}, "measured": ["Measured on SnSe2 (P-3m1): electronic permittivity 9.4 (along c).", "Measured on SnSe2 (P-3m1): electronic permittivity 10.7 (in the basal plane).", "Measured on SnSe2 (P-3m1): electronic permittivity 9.4 (along c, infrared reflectivity).", "Measured on SnSe2 (P-3m1): refractive index 2.88 (at 589 nm, least principal value).", "Measured on SnSe2 (P-3m1): refractive index 3.26 (at 589 nm, middle principal value).", "Measured on SnSe2 (P-3m1): refractive index 3.26 (in the basal plane)."], "ground_state": {"method": "r²SCAN+rVV10", "program": "dft", "energy_above_hull_meV_per_atom": 6, "magnetic_order": "none"}, "notes_on_the_results": {"notes": ["Every transition is moved up by 0.44 eV, which makes the least direct gap 1.17 eV, as in HSE06. The band gap in HSE06 is 0.93 eV, and without phonons nothing is absorbed between the two.", "The transition across r²SCAN+rVV10's least direct gap, at Γ, is forbidden or nearly so: its Kane energy 2|p|²/m is under 0.01 eV. The first transition at that point whose mean Kane energy is 1 eV or more lies 1.00 eV higher.", "Direct absorption that is under 1 per μm, but can still matter in a thick piece, begins at the least direct gap of 1.17 eV.", "Up to 8 eV, the mean ε₂, smoothed, has peaks of 14 at 4.6 eV and 16 at 5.8 eV.", "Light of 589 nm lies above the direct gap, so the index there is the real part of a complex one, which we haven't tested and which can change fast with the wavelength. The index rises by 0.2134 from 656 to 486 nm, for an Abbe number of 11.1, which doesn't count, since the crystal absorbs at or near those wavelengths.", "Sunlight (AM1.5G) offers 51.6 mA/cm² above the band gap of 0.93 eV, of which a film 500 nm thick on a mirror, with no reflection at its front, absorbs 25.7 by direct transitions. With only the radiative loss of a perfect absorber with that gap, a film's efficiency would be 14.9%.", "Spin–orbit coupling, which is left out, narrows the least direct gap by 0.13 eV, and may move the onsets by as much.", "The onsets share the error of HSE06's gap. In our tests on 27 semiconductors to which it gave under 1 eV, HSE06 missed the measured gap by 0.2 eV on average.", "The remaining notes are on the crystal's structure and ground state.", "The crystal lies 6 meV per atom above another structure of this formula, a measured one (COD 1548807) in space group P-3m1.", "At its size, the gap in r²SCAN+rVV10 is typically 20 to 40% too narrow, by our tests, and can be under half the real one."]}, "run_times": {"this_property": ["HSE06 single point with band energies (12 atoms, 4×4×4 k-mesh, bands at 1 k-point): 41 s on 16 vCPUs (AMD EPYC).", "r²SCAN+rVV10 single point with independent-particle optics, 2 runs (12 atoms, 5×5×5 k-mesh): 27 s (1 k-point for the optics, 19 empty bands) and 3.2 min (58 empty bands) on 4 vCPUs (AMD EPYC).", "Together these used 26 vCPU-minutes."]}}